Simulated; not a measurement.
{"formula": "Na3La2HoSe6", "space_group": "C2/m", "property": "refractive index and optical absorption", "method": {"name": "r²SCAN+rVV10 by independent particles, moved to HSE06's gap, without excitons, local fields, phonons or spin–orbit coupling", "program": "our DFT code", "known_error": "We have no test with 4f electrons held in the core, and in our tests on 54 other crystals with direct gaps over 1.2 eV, it missed the refractive index measured below the gap by 3% on average."}, "notes": ["The 4f electrons of Ho are held in the core, so every transition from or to them is missing, and the real crystal can absorb light below these onsets. r²SCAN+rVV10 misplaces the f levels of La, so the transitions from or to them are unreliable.", "The onsets share the error of HSE06's gap. In our tests on six semiconductors with 4f electrons in the core, HSE06's gap was narrower than the measured one, mostly an edge of absorption, by 0.35 eV on average and by up to 0.6.", "Coordinates of k are in the reciprocal axes of the conventional cell.", "The remaining notes are on the crystal's structure and ground state.", "Ho is calculated as trivalent, with its 4f electrons held in the core, so their moment and levels are left out. Its PAW file is pslibrary's, regenerated with an added f projector that was set by agreement with VASP.", "The gap in r²SCAN+rVV10 is usually too narrow, but the 4f levels that are left out, above all Pr's and Tb's, can really lie inside a wide gap, and make the real one narrower still."], "values": {"refractive_index_at_long_wavelengths": 2.36, "electronic_permittivity": 5.55, "refractive_index_at_589_nm": 2.52, "refractive_index_at_589_nm_by_polarisation": {"perpendicular to the ab plane": 2.4, "along a": 2.57, "along b": 2.57}, "birefringence_at_long_wavelengths": 0.129, "birefringence_at_589_nm": 0.167, "abbe_number": 11, "onset_of_direct_absorption_at_1_per_μm_eV": 3.42, "onset_above_band_gap_eV": 0.63, "onset_of_direct_absorption_at_10_per_μm_eV": 3.5, "direct_absorption_at_589_nm_per_μm": 0, "efficiency_of_an_ideal_solar_cell_0.5_μm_thick_by_direct_absorption_percent": 1.6}, "structure": {"cell": {"a": 7.381, "b": 12.791, "c": 7.282, "beta": 109.78}, "sites": [["Na", "2a", 0, 0, 0], ["Na", "4g", 0, 0.3327, 0], ["La", "4h", 0, 0.1665, 0.5], ["Ho", "2d", 0, 0.5, 0.5], ["Se", "4i", 0.2594, 0, 0.7372], ["Se", "8j", 0.2395, 0.34, 0.7391]], "relaxed_in": "r²SCAN+rVV10", "starting_structure": "a calculated one from the Alexandria database"}, "ground_state": {"method": "r²SCAN+rVV10", "program": "our DFT code", "energy_above_hull_meV_per_atom": 8, "magnetic_order_without_4f_moments": "none"}, "notes_on_the_results": {"notes": ["Every transition is moved up by 0.44 eV, which makes the least direct gap 3.07 eV, as in HSE06. The band gap in HSE06 is 2.79 eV, and without phonons nothing is absorbed between the two.", "The transition across r²SCAN+rVV10's least direct gap, at the zone-boundary point k = (0.5, 0.5, −0.5), is forbidden or nearly so: its Kane energy 2|p|²/m is under 0.01 eV. The first transition at that point whose mean Kane energy is 1 eV or more lies 0.41 eV higher.", "Direct absorption that is under 1 per μm, but can still matter in a thick piece, begins at the least direct gap of 3.07 eV.", "The polarisations' onsets lie close together: their spread, from where one reaches 1 per μm to where all do, is 0.02 eV.", "Up to 10 eV, the mean ε₂, smoothed by 0.1 eV, has peaks of 7.8 at 4.0 eV and 9.5 at 6.6 eV.", "Sunlight (AM1.5G) offers 3.2 mA/cm² above the band gap of 2.79 eV, of which a film 500 nm thick on a mirror, with no reflection at its front, absorbs 0.7 by direct transitions. With only the radiative loss of a perfect absorber with that gap, a film's efficiency would be 1.6%."]}, "run_times": {"this_property": ["Our DFT code, HSE06 single point with band energies (12 atoms, 30 k-points, bands at 5 k-points): 2.5 min on 16 vCPUs (Intel Xeon).", "Our DFT code, r²SCAN+rVV10 single point with independent-particle optics (12 atoms, 60 k-points, 30-point k-mesh for the optics, 166 bands, k·p interpolation between the k-points): 2.1 min on 4 vCPUs (Intel Xeon).", "Our DFT code, r²SCAN+rVV10 single point with independent-particle optics (12 atoms, 60 k-points, 1 k-point for the optics, 55 empty bands): 53 s on 4 vCPUs (Intel Xeon).", "Together these used 52 vCPU-minutes."]}}